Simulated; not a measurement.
{"formula": "C12H24N3O12Tb", "space_group": "R3", "property": "band gap", "method": {"name": "HSE06, without phonons or spin–orbit coupling", "program": "our DFT code", "known_error": "In our tests on crystals of molecules or rare-gas atoms, HSE06's gap was 2 to 4.6 eV narrower than our G₀W₀'s and 3.8 narrower than one measured band gap, though 0.3 above one edge of absorption."}, "notes": ["HSE06's band edges were sought on its k-mesh, at points where the ground state's bands lie at or near their edges, and where its own levels pointed to a narrower gap. So a place that symmetry doesn't fix is usually taken from those bands, and is only rough.", "Real 4f levels can lie within the gap, and absorb light below it.", "Coordinates of k are in the reciprocal axes of the conventional cell.", "The remaining notes are on the crystal's structure and ground state.", "Tb is calculated as trivalent, with its 4f electrons held in the core, so their moment and levels are left out. Its PAW file is pslibrary's, regenerated with an added f projector that was set by agreement with VASP."], "values": {"band_gap_eV": 6.64, "gap_type": "indirect", "valence_top_at": "near k = (0.97, −0.96, 0.04)", "conduction_bottom_at": "zone-boundary point k = (0.5, 0, 0.5)", "least_direct_gap_eV": 6.71, "least_direct_gap_at": "zone-boundary point k = (0.5, 0, 0.5)"}, "structure": {"cell": {"a": 15.96, "c": 5.913}, "sites": [["N", "9b", 0.0786, 0.5957, 0.0062], ["H", "9b", 0.0099, 0.1108, 0.3068], ["H", "9b", 0.0283, 0.3961, 0.1751], ["H", "9b", 0.0281, 0.4852, 0.3529], ["H", "9b", 0.0192, 0.7321, 0.0459], ["H", "9b", 0.0439, 0.8273, 0.4849], ["H", "9b", 0.1425, 0.415, 0.5604], ["H", "9b", 0.1521, 0.7302, 0.857], ["H", "9b", 0.1853, 0.0582, 0.4772], ["Tb", "3a", 0, 0, 0.7289], ["C", "9b", 0.0134, 0.5011, 0.9933], ["C", "9b", 0.0121, 0.7873, 0.1388], ["C", "9b", 0.0324, 0.8687, 0.9761], ["C", "9b", 0.1124, 0.3375, 0.5353], ["O", "9b", 0.0434, 0.122, 0.0363], ["O", "9b", 0.1144, 0.0189, 0.4597], ["O", "9b", 0.1542, 0.1498, 0.7814], ["O", "9b", 0.1594, 0.3613, 0.1441]], "relaxed_in": "r²SCAN+rVV10", "starting_structure": "a measured one from the Crystallography Open Database"}, "ground_state": {"method": "r²SCAN+rVV10", "program": "our DFT code", "energy_above_hull_meV_per_atom": 89, "band_gap_eV": 5.45, "magnetic_order_without_4f_moments": "none"}, "notes_on_the_results": {"notes": ["The remaining notes are on the crystal's structure and ground state.", "Its volume ends 8% smaller than in the measured structure from which it began. The calculation leaves out thermal and zero-point expansion.", "Tb's filled 4f level can really lie above the anions' bands, and narrow the gap greatly. Tb₂O₃'s measured optical gap is 3.8 eV (quoted by Gillen et al., arXiv:1208.0503), while in our test HSE06 gave 5.1 with Tb's 4f shell frozen."]}, "run_times": {"this_property": ["Our DFT code, HSE06 single point with band energies (52 atoms, 16 k-points, bands at 2 k-points): 97 s on 16 vCPUs (AMD EPYC)."]}}